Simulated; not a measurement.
{"formula": "Ca2Ni4ZnSb3", "space_group": "P-4m2", "property": "Bader charges", "method": {"name": "r²SCAN, with Bader's analysis of the density", "program": "our DFT code", "known_error": "In our tests on over 100 crystals, our DFT code's and VASP's mean charges of an element differed by 0.01 e in the median, and by about 0.3 e at most, in perchlorates, where our DFT code's match a calculation with all the electrons."}, "notes": ["Sites are numbered by element in the order of the structure's list, and are given only where an element's atoms differ by 0.05 e or more.", "A Bader charge is not an oxidation state: in a salt it's usually smaller, and in an alloy it also counts how the atoms share the space.", "Our own script averages the atoms' charges, and gives any maximum of the density on a bond between two like atoms of a non-metal or metalloid to those atoms.", "Electrons between the atoms, as in an electride, count as an atom's unless the density has a maximum there.", "The values leave out spin–orbit coupling."], "structure": {"cell": {"a": 4.292, "c": 10.102}, "sites": [["Ca", "2g", 0, 0.5, 0.2481], ["Ni", "1a", 0, 0, 0], ["Ni", "1b", 0.5, 0.5, 0], ["Ni", "2g", 0, 0.5, 0.6223], ["Zn", "1c", 0.5, 0.5, 0.5], ["Sb", "1d", 0, 0, 0.5], ["Sb", "2g", 0, 0.5, 0.867]], "relaxed_in": "r²SCAN", "starting_structure": "a calculated one from the Alexandria database"}, "values": {"mean_charges_e": {"Ca": 1.41, "Ni": -0.42, "Zn": 0.08, "Sb": -0.41}, "charges_of_unlike_sites_e": {"Ni1": -0.28, "Ni2": -0.28, "Ni3": -0.56, "Sb1": -0.33, "Sb2": -0.45}, "mean_basin_volumes_Å3": {"Ca": 13.8, "Ni": 16.2, "Zn": 16.2, "Sb": 25.8}}, "ground_state": {"method": "r²SCAN", "program": "our DFT code", "energy_above_hull_meV_per_atom": 17, "magnetic_order": "none"}, "run_times": {"this_property": ["Our DFT code, r²SCAN single point with Bader charges (10 atoms, 486 k-points): 54 s on 4 vCPUs (AMD EPYC)."]}}